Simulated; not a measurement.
{"layers_of": "SiH3", "formula": "SiH3", "series": "Only the coverage changes.", "face": "ScSi(010)", "about": "Part of a network of reactions for the thermal atomic layer deposition of ScSi on itself. The slab was cut from the crystal at rev-vdW-DF2's lattice (a = 3.975, b = 9.870, c = 3.658 Å), and is 7.6 Å thick, with its lowest 50% of atoms held and Sc and Si outermost. In rev-vdW-DF2 it had the lowest surface energy of 26 endings of 9 low-index faces that aren't polar, each in its smallest cell, at chemical potentials midway between those of the film's equilibria with its two neighbouring solids. In rev-vdW-DF2's tests of this slab with Cl, CO and an adatom, a finer k-mesh than the energies' moved an energy of adsorption by up to 0.01 eV (0.6%), a wider cell (where the site was the same) by 0.007 eV (0.3%), and more held layers by 0.02 eV (1.1%), where the percentages are of those energies' mean size. Its low work function can bring the program's warning of density in the vacuum, but 7.5 Å more vacuum moved the energies of HN(CH₃)₂, CH₃ and Br by at most 0.001 eV (0.1% of their binding).", "method": "Plane-wave PAW DFT in our DFT code. rev-vdW-DF2 made the structures and vibrations, from starts that learned potentials proposed, and r²SCAN+rVV10, optB88-vdW and RPBE are single points on those structures. optB88-vdW is close kin to rev-vdW-DF2, so their agreement shows little. RPBE has no dispersion, so it binds large fragments too weakly, to the slab and to each other. A star marks what is adsorbed. Energies are electronic, with no zero-point energy unless they say so. PET-MAD ran with D3 dispersion. The slab is Sc32Si32, with its lowest 32 atoms held, in a cell of 1.16 nm² by 25 Å, with a dipole correction. Its k-mesh is 2×2 shifted for structures and 3×3 for energies, which are extrapolated from a Gaussian smearing of 0.2 eV. Each energy had a search for lower electronic states. rev-vdW-DF2's also tested for a magnet, and the other methods have spin only where it found one. Each layer is the lowest that was found with every copy whole and touching the slab, and with no atom of the slab over about 1.8 Å from its site. It has to repeat with the cell, so an order that doesn't fit is missed. Copies may not come within bonding distance, of about 1.25 single bonds, except by metal, Si or B atoms, or as bare P. Nothing here tests a layer against breaking up, or against a compound of the film.", "known_errors": ["Against 9 binding energies of H, O and small molecules on Ru, Rh and Ir, derived from measurements, the mean absolute error was 0.33 eV (29% of the mean size) in rev-vdW-DF2, 0.49 (43%) in r²SCAN+rVV10, 0.33 (29%) in optB88-vdW and 0.29 (25%) in RPBE. In rev-vdW-DF2, all of them were too strong. RPBE's error is mostly that of NH₃ and two alkanes, which it binds too weakly or not at all. In rev-vdW-DF2, 7 differences between them of over 0.2 eV (0.61 on average) were 25% off, and 100% had the right sign. So rev-vdW-DF2 missed our pass mark (0.2 eV and 25%, with differences under 50% off and 85% right in sign). Trends between faces are barely tested. No measured case had a halogen, a precursor or a large ligand, or was on Mo or a compound.", "Against the 7 densest layers seen in vacuum on Ru and Rh, the mean absolute error was 0.10 of a layer (17% of the mean size) in rev-vdW-DF2, 0.14 (23%) in r²SCAN+rVV10, 0.10 (17%) in optB88-vdW and 0.08 (14%) in RPBE. Ours end where one more molecule binds by under 30 kT, partly at assumed temperatures, and Cl's and Br's were 56% and 31% too dense in rev-vdW-DF2, though slow sticking may limit the measured ones. Against 2 measured falls of binding with coverage on Ru, the mean absolute error was 0.18 eV (41% of the mean size) in rev-vdW-DF2, 0.15 (34%) in r²SCAN+rVV10, 0.18 (40%) in optB88-vdW and 0.07 (16%) in RPBE. So rev-vdW-DF2 met our pass mark (20% in the layers, and 0.2 eV and 50% in the falls). No measured case was of a large ligand, or on Mo or a compound.", "For 42 random fragments and faces, a search twice as long from another seed differed by 0.010 eV a copy on average over 216 counts (4% of their mean change with coverage), and 0.24 at worst, where no atom of the slab had moved by over 0.8 Å. Where one had, it was 0.037 eV a copy on average over 69 counts (11% of their mean change with coverage), and 0.23 at worst.", "In 54 random cases with no spin in the narrower cells, VASP's r²SCAN+rVV10 gave the changes in a copy's mean energy with coverage within 0.011 eV of this program's on average (2.4% of their mean size), and 0.05 eV at worst."], "search": "At each count the learned potential PET-MAD began 80 to 128 relaxations, of ordered and random arrangements and of changes to the lowest. Another learned potential also ranked the lowest, with short anneals. DFT relaxed up to 5 of each count, and a lower one may exist.", "reaction": "SiH4(g) → SiH3* + 0.5 H2(g)", "how_to_read": "A further copy's energy is the mean for those added since the row before. Structures have z from the clean slab's highest atom, and leave out H. Distances between copies leave out H. Only the last listed copy vibrates, with everything else still, and it needn't be a typical one.", "clean_face_in_rev-vdW-DF2": {"sides_Å": [[10.8, 0.0], [-0.9, 10.77]], "repeats_of_its_smallest_cell": 8, "work_function_eV": 2.93, "highest_atoms_Å": "Si 6.81 7.40 -2.08; Si 1.41 7.40 -2.08; Si 4.34 4.71 -2.08; Si 7.26 2.02 -2.08; Si 9.74 4.71 -2.08; Si 1.86 2.02 -2.08; Si 3.89 10.10 -2.08; Si 9.29 10.10 -2.08; Si 5.58 6.06 -0.42; Si 0.17 6.06 -0.42; Si 3.10 3.37 -0.42; Si 6.02 0.67 -0.42; Si 8.50 3.37 -0.42; Si 0.62 0.67 -0.42; Si 2.65 8.75 -0.42; Si 8.05 8.75 -0.42; Sc 8.28 6.06 0.00; Sc 2.87 6.06 0.00; Sc 5.80 3.37 0.00; Sc 8.72 0.67 0.00; Sc 0.40 3.37 0.00; Sc 3.32 0.67 0.00; Sc 5.35 8.75 0.00; Sc -0.05 8.75 0.00"}, "layers": [{"copies": 1, "per_nm²": 0.9, "each_further_copy_eV": {"rev-vdW-DF2": -0.97, "r²SCAN+rVV10": -1.01, "optB88-vdW": -1.01, "RPBE": -0.64, "range": "0.37 eV, 41% of their mean size (0.04 eV without RPBE)", "signs": "agree"}, "in_rev-vdW-DF2": {"copies_by_their_bonds": {"H to 1 Sc; Si to 2 Sc": 1}, "bonds_to_the_slab_Å": {"H–Sc": "2.09", "Si–Sc": "2.82 to 3.01"}, "mean_bader_charge_e": -0.69, "work_function_eV": 3.61, "largest_move_of_a_slab_atom_Å": 0.12, "the_last_copy's_wavenumbers_cm-1": "54 131 197 271 363 509 846 901 1068 1768 2026 2031", "structure_Å": "Si 4.22 7.53 2.41"}}, {"copies": 2, "per_nm²": 1.7, "each_further_copy_eV": {"rev-vdW-DF2": -0.85, "r²SCAN+rVV10": -0.87, "optB88-vdW": -0.79, "RPBE": -0.3, "range": "0.57 eV, 81% of their mean size (0.08 eV without RPBE)", "signs": "agree"}, "mean_of_all_copies_eV": {"rev-vdW-DF2": -0.91, "r²SCAN+rVV10": -0.94, "optB88-vdW": -0.9, "RPBE": -0.47}, "in_rev-vdW-DF2": {"copies_by_their_bonds": {"H to 2 Sc (×2); Si to 4 Sc and 1 Si": 1, "H to 1 Sc; Si to 2 Sc": 1}, "bonds_to_the_slab_Å": {"H–Sc": "2.08 to 2.26", "Si–Sc": "2.81 to 3.22", "Si–Si": "2.41"}, "to_the_nearest_other_copy_Å": "6.04", "mean_bader_charge_e": -0.88, "work_function_eV": 3.9, "largest_move_of_a_slab_atom_Å": 0.34, "the_last_copy_is_bonded": "H to 1 Sc; Si to 2 Sc", "the_last_copy's_wavenumbers_cm-1": "50 132 198 257 357 505 845 902 1075 1777 2036 2050", "structure_Å": "Si 0.82 0.89 1.63; Si 4.23 7.50 2.41"}}, {"copies": 3, "per_nm²": 2.6, "each_further_copy_eV": {"rev-vdW-DF2": -0.79, "r²SCAN+rVV10": -0.79, "optB88-vdW": -0.83, "RPBE": -0.34, "range": "0.49 eV, 71% of their mean size (0.04 eV without RPBE)", "signs": "agree"}, "mean_of_all_copies_eV": {"rev-vdW-DF2": -0.87, "r²SCAN+rVV10": -0.89, "optB88-vdW": -0.88, "RPBE": -0.43}, "in_rev-vdW-DF2": {"copies_by_their_bonds": {"H to 1 Sc; Si to 2 Sc": 2, "H to 1 Sc; H to 2 Sc; Si to 4 Sc and 1 Si": 1}, "bonds_to_the_slab_Å": {"H–Sc": "2.07 to 2.23", "Si–Sc": "2.81 to 3.25", "Si–Si": "2.41"}, "to_the_nearest_other_copy_Å": "4.40 to 5.36", "mean_bader_charge_e": -0.75, "work_function_eV": 4.35, "largest_move_of_a_slab_atom_Å": 0.32, "the_last_copy_is_bonded": "H to 1 Sc; Si to 2 Sc", "the_last_copy's_wavenumbers_cm-1": "54 134 200 260 363 517 844 896 1083 1771 2049 2061", "structure_Å": "Si 0.82 0.90 1.65; Si 4.23 7.46 2.42; Si 9.67 7.47 2.42"}}, {"copies": 4, "per_nm²": 3.4, "each_further_copy_eV": {"rev-vdW-DF2": -0.77, "r²SCAN+rVV10": -0.78, "optB88-vdW": -0.93, "RPBE": -0.54, "range": "0.39 eV, 52% of their mean size (0.16 eV without RPBE)", "signs": "agree"}, "mean_of_all_copies_eV": {"rev-vdW-DF2": -0.85, "r²SCAN+rVV10": -0.86, "optB88-vdW": -0.89, "RPBE": -0.45}, "in_rev-vdW-DF2": {"copies_by_their_bonds": {"H to 1 Sc; Si to 2 Sc": 4}, "bonds_to_the_slab_Å": {"H–Sc": "2.08", "Si–Sc": "2.84 to 2.96"}, "to_the_nearest_other_copy_Å": "5.40", "mean_bader_charge_e": -0.59, "work_function_eV": 4.89, "largest_move_of_a_slab_atom_Å": 0.14, "the_last_copy's_wavenumbers_cm-1": "51 128 201 248 361 499 840 894 1079 1781 2064 2076", "structure_Å": "Si 6.66 10.17 2.42; Si 1.71 4.79 2.42; Si 1.26 10.17 2.42; Si 7.11 4.79 2.42"}}, {"copies": 5, "per_nm²": 4.3, "each_further_copy_eV": {"rev-vdW-DF2": -0.73, "r²SCAN+rVV10": -0.7, "optB88-vdW": -0.74, "RPBE": -0.08, "range": "0.66 eV, 117% of their mean size (0.04 eV without RPBE)", "signs": "agree"}, "mean_of_all_copies_eV": {"rev-vdW-DF2": -0.82, "r²SCAN+rVV10": -0.83, "optB88-vdW": -0.86, "RPBE": -0.38}, "in_rev-vdW-DF2": {"copies_by_their_bonds": {"H to 1 Sc; Si to 2 Sc": 5}, "bonds_to_the_slab_Å": {"H–Sc": "2.05 to 2.07", "Si–Sc": "2.81 to 3.08"}, "to_the_nearest_other_copy_Å": "3.26 to 5.66", "mean_bader_charge_e": -0.55, "work_function_eV": 5.13, "largest_move_of_a_slab_atom_Å": 0.19, "the_last_copy's_wavenumbers_cm-1": "76 141 206 276 375 545 835 891 1094 1718 2080 2104", "structure_Å": "Si 1.95 4.68 2.39; Si 7.42 1.88 2.40; Si -1.39 7.77 2.38; Si 0.81 10.17 2.38; Si 4.17 7.08 2.39"}}, {"copies": 6, "per_nm²": 5.2, "each_further_copy_eV": {"rev-vdW-DF2": -0.52, "r²SCAN+rVV10": -0.46, "optB88-vdW": -0.5, "RPBE": 0.18, "range": "0.70 eV, 169% of their mean size (0.06 eV without RPBE)", "signs": "differ, but only by RPBE's"}, "mean_of_all_copies_eV": {"rev-vdW-DF2": -0.77, "r²SCAN+rVV10": -0.77, "optB88-vdW": -0.8, "RPBE": -0.29}, "in_rev-vdW-DF2": {"copies_by_their_bonds": {"H to 1 Sc; Si to 2 Sc": 6}, "bonds_to_the_slab_Å": {"H–Sc": "2.04 to 2.08", "Si–Sc": "2.76 to 3.06"}, "to_the_nearest_other_copy_Å": "3.17 to 4.03", "mean_bader_charge_e": -0.51, "work_function_eV": 5.24, "largest_move_of_a_slab_atom_Å": 0.23, "the_last_copy's_wavenumbers_cm-1": "99 137 217 290 386 548 822 894 1099 1724 2088 2123", "structure_Å": "Si 9.70 7.66 2.38; Si 0.74 10.24 2.37; Si 7.31 4.41 2.40; Si 6.14 10.24 2.37; Si 4.30 7.66 2.38; Si 1.91 4.41 2.40"}}, {"copies": 7, "per_nm²": 6.0, "each_further_copy_eV": {"rev-vdW-DF2": -0.29, "r²SCAN+rVV10": -0.31, "optB88-vdW": -0.28, "RPBE": 0.43, "range": "0.74 eV, 226% of their mean size (0.03 eV without RPBE)", "signs": "differ, but only by RPBE's"}, "mean_of_all_copies_eV": {"rev-vdW-DF2": -0.7, "r²SCAN+rVV10": -0.7, "optB88-vdW": -0.72, "RPBE": -0.18}, "in_rev-vdW-DF2": {"copies_by_their_bonds": {"H to 1 Sc; Si to 2 Sc": 5, "Si to 1 Sc": 1, "H to 1 Sc; Si to 1 Sc": 1}, "bonds_to_the_slab_Å": {"H–Sc": "2.04 to 2.27", "Si–Sc": "2.75 to 3.10"}, "to_the_nearest_other_copy_Å": "2.36 to 3.83", "contacts_of_bonding_length_between_copies": {"Si–Si": 1}, "mean_bader_charge_e": -0.42, "work_function_eV": 4.63, "largest_move_of_a_slab_atom_Å": 0.26, "the_last_copy_is_bonded": "H to 1 Sc; Si to 2 Sc", "the_last_copy's_wavenumbers_cm-1": "102 152 207 308 368 541 840 892 1071 1709 2076 2092", "structure_Å": "Si -1.04 7.45 2.38; Si 9.34 2.53 2.33; Si 4.48 7.49 2.39; Si 2.13 3.76 2.73; Si 6.17 10.07 2.37; Si 4.44 3.30 2.76; Si 0.91 10.01 2.38"}}, {"copies": 8, "per_nm²": 6.9, "each_further_copy_eV": {"rev-vdW-DF2": 0.48, "r²SCAN+rVV10": 0.56, "optB88-vdW": 0.59, "RPBE": 1.44, "range": "0.96 eV, 125% of their mean size (0.11 eV without RPBE)", "signs": "agree"}, "mean_of_all_copies_eV": {"rev-vdW-DF2": -0.56, "r²SCAN+rVV10": -0.55, "optB88-vdW": -0.56, "RPBE": 0.02}, "in_rev-vdW-DF2": {"copies_by_their_bonds": {"H to 1 Sc; Si to 2 Sc": 7, "H to 2 Sc; Si to 4 Sc and 1 Si": 1}, "bonds_to_the_slab_Å": {"H–Sc": "2.03 to 2.20", "Si–Sc": "2.72 to 3.27", "Si–Si": "2.55"}, "to_the_nearest_other_copy_Å": "2.53 to 3.79", "contacts_of_bonding_length_between_copies": {"Si–Si": 1}, "mean_bader_charge_e": -0.49, "work_function_eV": 5.16, "largest_move_of_a_slab_atom_Å": 0.42, "the_last_copy_is_bonded": "H to 1 Sc; Si to 2 Sc", "the_last_copy's_wavenumbers_cm-1": "138 156 214 316 379 492 825 881 981 1779 2101 2159", "structure_Å": "Si 9.44 2.47 2.41; Si 2.19 4.40 2.35; Si 6.99 10.07 2.48; Si 6.74 5.13 2.36; Si 6.10 0.97 1.83; Si -0.99 7.55 2.42; Si 0.76 10.26 2.41; Si 3.45 7.19 2.48"}}, {"copies": 9, "per_nm²": 7.7, "each_further_copy_eV": {"rev-vdW-DF2": 0.15, "r²SCAN+rVV10": 0.15, "optB88-vdW": 0.21, "RPBE": 0.77, "range": "0.62 eV, 194% of their mean size (0.06 eV without RPBE)", "signs": "agree"}, "mean_of_all_copies_eV": {"rev-vdW-DF2": -0.48, "r²SCAN+rVV10": -0.47, "optB88-vdW": -0.47, "RPBE": 0.1}, "in_rev-vdW-DF2": {"copies_by_their_bonds": {"H to 1 Sc; Si to 2 Sc": 5, "H to 1 Sc": 2, "H to 1 Sc (×2); Si to 4 Sc and 1 Si": 1, "H to 1 Sc (×2); Si to 2 Sc and 1 Si": 1}, "bonds_to_the_slab_Å": {"H–Sc": "1.97 to 2.22", "Si–Sc": "2.74 to 3.30", "Si–Si": "2.40 to 2.63"}, "to_the_nearest_other_copy_Å": "2.34 to 3.64", "contacts_of_bonding_length_between_copies": {"Si–Si": 2}, "mean_bader_charge_e": -0.41, "work_function_eV": 4.6, "largest_move_of_a_slab_atom_Å": 0.38, "the_last_copy_is_bonded": "H to 1 Sc", "the_last_copy's_wavenumbers_cm-1": "98 136 284 312 470 579 792 878 945 2035 2153 2180", "structure_Å": "Si 2.22 7.92 2.26; Si 6.54 5.11 2.36; Si 8.09 10.12 3.43; Si 2.24 4.15 2.33; Si 6.32 0.78 1.87; Si 10.34 6.54 1.78; Si 1.83 -0.34 2.50; Si 9.49 2.57 2.41; Si 6.35 8.56 3.52"}}, {"copies": 10, "per_nm²": 8.6, "each_further_copy_eV": {"rev-vdW-DF2": 1.13, "r²SCAN+rVV10": 1.25, "optB88-vdW": 1.42, "RPBE": 2.09, "range": "0.96 eV, 65% of their mean size (0.29 eV without RPBE)", "signs": "agree"}, "mean_of_all_copies_eV": {"rev-vdW-DF2": -0.32, "r²SCAN+rVV10": -0.3, "optB88-vdW": -0.29, "RPBE": 0.3}, "in_rev-vdW-DF2": {"copies_by_their_bonds": {"H to 1 Sc (×2); Si to 2 Sc": 4, "H to 1 Sc; Si to 2 Sc": 4, "H to 1 Sc; H to 2 Sc; Si to 3 Sc and 1 Si": 1, "H to 1 Sc; Si to 1 Sc": 1}, "bonds_to_the_slab_Å": {"H–Sc": "1.98 to 2.29", "Si–Sc": "2.63 to 3.29", "Si–Si": "2.62"}, "to_the_nearest_other_copy_Å": "2.48 to 3.17", "contacts_of_bonding_length_between_copies": {"Si–Si": 4, "H–Si": 1}, "mean_bader_charge_e": -0.42, "work_function_eV": 4.65, "largest_move_of_a_slab_atom_Å": 0.41, "the_last_copy_is_bonded": "H to 1 Sc; Si to 2 Sc", "the_last_copy's_wavenumbers_cm-1": "136 165 225 351 457 625 794 886 987 1387 2070 2082", "structure_Å": "Si 7.15 1.83 2.35; Si 2.43 2.42 2.42; Si 0.62 6.05 1.89; Si 0.82 10.20 2.31; Si 6.55 10.11 2.41; Si 6.60 5.06 2.35; Si 9.30 7.39 2.62; Si 4.07 6.98 2.29; Si 4.15 10.13 3.04; Si -1.02 2.11 2.54"}}], "denser_layers": "With 11 copies PET-MAD's relaxations left no such layer: a copy broke up (23 starts); a copy rose out of contact with the slab (9 starts). DFT didn't try that count. So the last row is where the search ended, and a real layer may saturate before or after it.", "lower_structures": ["In rev-vdW-DF2, with 10 in the cell, a start in which a copy broke up ended 0.27 eV a cell lower, so that layer is at best metastable."], "whether_the_methods_agree_on_further_copies": {"margin_eV": 0.05, "on_each_member's_sign": {"agree": 8, "disagree": 2}, "on_each_pair's_order": {"agree": 41, "disagree": 1, "too_close_to_tell": 3}}, "run_times": ["a search for a fragment's layers with the learned potential PET-MAD (112 atoms): 5,694 s on 16 vCPUs (Intel Xeon).", "anneals by molecular dynamics, and relaxations with a learned potential, and not DFT, 10 runs (68 to 104 atoms): 81 to 160 s each on one shared H100.", "relaxations with a learned potential, and not DFT, 10 runs (68 to 104 atoms): 1 to 3 s each on one shared H100.", "rev-vdW-DF2 relaxation of a slab in our DFT code, 43 runs (64 to 104 atoms): 32 to 851 s each on 16 vCPUs (AMD EPYC, Intel Xeon).", "rev-vdW-DF2 single point on a slab in our DFT code, with a search for lower electronic states, 12 runs (64 to 104 atoms): 26 to 745 s each on 16 vCPUs (AMD EPYC, Intel Xeon).", "r²SCAN+rVV10 single point on a slab in our DFT code, with a search for lower electronic states, 11 runs (64 to 104 atoms): 99 to 284 s each on 16 vCPUs (AMD EPYC, Intel Xeon).", "optB88-vdW single point on a slab in our DFT code, with a search for lower electronic states, 11 runs (64 to 104 atoms): 34 to 130 s each on 16 vCPUs (AMD EPYC, Intel Xeon).", "RPBE single point on a slab in our DFT code, with a search for lower electronic states, 11 runs (64 to 104 atoms): 26 to 71 s each on 16 vCPUs (AMD EPYC, Intel Xeon).", "rev-vdW-DF2 force constants of an adsorbate by finite differences in our DFT code, 10 runs (68 to 104 atoms): 250 to 882 s each on 16 vCPUs (AMD EPYC, Intel Xeon)."]}